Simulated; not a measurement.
{"material": "amorphous Ga₄₀Sn₄₀In₂₀ oxide", "family": "amorphous oxide semiconductors", "design": {"base": "In", "second": "Ga", "second_percent": 40, "third": "Sn", "third_percent": 40, "fourth": null, "fourth_percent": 0}, "nominal_atomic_percent": {"Ga": 14.81, "In": 7.41, "O": 62.96, "Sn": 14.81}, "method": "One cell of this glass, which learned potentials quenched from the melt and DFT then relaxed. One cell's values scatter about the glass's. Springs kept the hot anions from pairing. So fast a quench leaves more disorder than a real glass has, and the composition may really crystallise or unmix. VASP then calculated the cells in r²SCAN+rVV10 at one k-point, without spin. A cell counts as relaxed if no force is over 0.15 eV/Å. A learned potential proposes how the ions follow a strain or a field, and directions in which it slides are pinned. That can leave one cell's modulus a fifth too high. The moduli are Voigt's averages, an upper bound. Neighbours are counted within 1.32 times the cation's usual distance to its three nearest anions, and their means are over the cations. The mean bond length averages each kind of bond's median. The formation energy is from the elements' crystals and molecules, whose runs had their own cutoff and k-meshes, with no correction. The electrons' responses are plain r²SCAN's. ε∞ is from our DFT code, by perturbation theory on a 3×3×3 mesh, with the cells as VASP had relaxed them. The ions' part of κ is VASP's, with Born charges from a finite field at one k-point. The spectrum is VASP's, of independent electrons on a 3×3×3 mesh, with the empty bands raised by HSE06's shift. Tauc's line is fitted where α is 30,000 to 200,000 per cm, and no gap is given where it ends well below the cells' lowest transitions. The index is at 633 nm, from our DFT code's ε∞, with that spectrum's dispersion.", "check_against_measurements": {"summary": "Against measurements on dense films and bulk glasses of oxides and oxynitrides, this method's mean error, and its root-mean-square error in a change, were: density 1% low and 5% (45 cases); Young's modulus 18% low and 21% (29 cases); index 1% high and 3% (34 cases); dielectric constant κ 3% low and 37% (76 cases); Tauc gap 13% low and 23% (31 cases, and 1 with no value). Over amorphous materials of all sorts, they were 1% high and 2% for 50 bond lengths, and 1% high and 13% for 53 coordination numbers. No formation energy or thermal conductivity was compared. Those cases had ε∞ from VASP's finite field at one k-point, so the index and κ with our DFT code's ε∞ haven't been compared with measurements.", "properties": {"density": {"bar": "met", "least_change_taken_as_resolved": "12%"}, "Young's modulus": {"bar": "missed, with an error in a change of 21% (23% among films), against a bar of 11% and 64% for predicting no change", "least_change_taken_as_resolved": "26%"}, "refractive index": {"bar": "missed, with an error in a change of 4.1% among films, against a bar of 3.5% and 19% for predicting no change", "least_change_taken_as_resolved": "7%"}, "dielectric constant κ": {"bar": "missed, with an error in a change of 37% (45% among films), against a bar of 15% and 90% for predicting no change", "least_change_taken_as_resolved": "57%"}, "mean bond length": {"bar": "missed, with an error in a change of 2.7% among films, against a bar of 2% and 22% for predicting no change", "least_change_taken_as_resolved": "4%"}, "mean coordination number": {"bar": "missed, with an error in a change of 13% (15% among films), against a bar of 10% and 69% for predicting no change", "least_change_taken_as_resolved": "17%"}}}, "atoms_in_the_cell": {"Ga": 15, "In": 7, "O": 63, "Sn": 15}, "density_g_per_cm3": 6.278, "youngs_modulus_gpa": 141.652, "mean_coordination": 5.378, "mean_bond_length_angstrom": 2.03, "formation_energy_ev_per_atom": -1.845, "static_dielectric_constant": 13.149, "refractive_index": 2.085, "bulk_modulus_gpa": 123.93, "shear_modulus_gpa": 54.086, "electronic_dielectric_constant": 4.157, "hse06_gap_between_levels_at_gamma_ev": 2.671, "failures": [], "structure_from_the_learned_potential": {"cubic_cell_side_angstrom": 10.729, "positions_angstrom": {"Ga": [[3.693, 2.832, 5.721], [5.503, 9.528, 2.817], [3.12, 0.403, 1.81], [5.543, 10.587, 5.556], [3.177, 0.427, 7.395], [1.138, 8.758, 1.438], [3.136, 9.549, 9.765], [0.117, 6.264, 1.887], [9.097, 8.985, 0.582], [6.624, 1.823, 2.833], [7.008, 2.953, 8.128], [10.184, 4.781, 9.366], [8.764, 1.067, 0.847], [3.703, 6.952, 2.043], [9.778, 9.432, 3.398]], "In": [[9.977, 5.492, 5.542], [5.465, 1.077, 10.343], [2.034, 5.152, 7.459], [1.226, 1.883, 3.854], [4.07, 3.442, 2.276], [5.981, 8.04, 10.717], [1.011, 3.18, 0.735]], "O": [[3.195, 7.616, 3.807], [8.72, 10.544, 10.21], [7.141, 9.942, 6.463], [0.105, 8.82, 10.54], [2.936, 3.931, 0.435], [1.78, 7.026, 1.655], [4.496, 1.277, 6.336], [7.449, 8.461, 9.021], [3.625, 5.326, 2.925], [7.875, 7.631, 0.858], [6.835, 1.094, 8.71], [10.692, 2.343, 5.501], [8.602, 6.926, 6.425], [7.084, 2.002, 0.986], [4.503, 1.566, 1.458], [4.498, 4.518, 5.662], [10.5, 5.024, 0.595], [8.248, 8.329, 3.839], [4.109, 6.914, 0.261], [3.748, 9.558, 6.482], [6.238, 0.334, 3.778], [7.892, 4.848, 1.836], [6.451, 5.898, 9.833], [8.459, 1.965, 3.378], [5.644, 7.66, 2.278], [5.897, 3.3, 3.618], [0.493, 3.127, 9.402], [5.706, 9.98, 0.909], [5.946, 7.244, 6.999], [1.631, 1.434, 1.831], [9.026, 10.327, 1.937], [1.336, 5.143, 5.36], [4.727, 8.803, 9.164], [8.623, 4.001, 4.832], [9.892, 9.19, 7.828], [2.662, 9.65, 0.769], [5.634, 3.26, 9.502], [10.12, 8.007, 2.023], [2.145, 8.558, 8.556], [9.689, 2.577, 1.083], [8.386, 3.707, 9.386], [9.409, 1.034, 7.301], [9.576, 10.596, 4.897], [9.695, 5.829, 3.342], [1.795, 0.371, 5.257], [6.749, 6.161, 4.409], [10.408, 4.388, 7.363], [3.647, 0.533, 9.218], [1.06, 6.003, 9.037], [3.733, 10.186, 3.263], [0.858, 8.561, 5.648], [0.967, 9.676, 3.079], [3.117, 2.679, 4.019], [5.533, 8.897, 4.68], [7.023, 4.686, 7.238], [5.429, 4.543, 1.08], [2.888, 6.865, 6.38], [3.855, 5.736, 8.422], [0.57, 3.669, 2.917], [2.413, 3.085, 7.086], [9.325, 6.467, 9.083], [7.031, 2.365, 6.212], [1.317, 0.597, 7.761]], "Sn": [[7.103, 4.082, 0.131], [8.077, 10.256, 8.301], [7.607, 6.762, 2.65], [2.431, 9.282, 4.584], [6.578, 4.308, 5.265], [3.099, 5.819, 4.724], [7.119, 8.008, 5.5], [4.072, 7.74, 7.641], [0.456, 2.466, 7.52], [0.169, 10.256, 6.418], [9.329, 3.772, 2.776], [8.762, 1.741, 5.386], [7.509, 6.514, 8.198], [0.236, 7.798, 8.853], [4.323, 5.043, 10.192]]}}, "structure_relaxed_by_dft": {"cubic_cell_side_angstrom": 10.705, "positions_angstrom": {"Ga": [[3.682, 2.823, 5.699], [5.504, 9.501, 2.816], [3.128, 0.411, 1.819], [5.529, 10.567, 5.545], [3.15, 0.447, 7.37], [1.145, 8.749, 1.446], [3.12, 9.54, 9.735], [0.126, 6.243, 1.892], [9.08, 8.964, 0.569], [6.582, 1.811, 2.804], [6.992, 2.938, 8.101], [10.153, 4.766, 9.345], [8.751, 1.069, 0.844], [3.705, 6.942, 2.028], [9.756, 9.408, 3.396]], "In": [[9.949, 5.483, 5.534], [5.449, 1.078, 10.316], [2.038, 5.122, 7.441], [1.208, 1.867, 3.842], [4.06, 3.441, 2.271], [5.969, 8.024, 10.691], [1.008, 3.177, 0.732]], "O": [[3.178, 7.605, 3.794], [8.737, 10.535, 10.17], [7.134, 9.925, 6.446], [0.118, 8.796, 10.509], [2.935, 3.909, 0.42], [1.786, 7.008, 1.643], [4.496, 1.281, 6.325], [7.428, 8.448, 9.007], [3.609, 5.313, 2.916], [7.866, 7.6, 0.853], [6.807, 1.085, 8.687], [10.654, 2.332, 5.485], [8.588, 6.918, 6.409], [7.072, 2.01, 0.961], [4.537, 1.563, 1.487], [4.482, 4.517, 5.649], [10.479, 5.019, 0.582], [8.213, 8.318, 3.821], [4.096, 6.901, 0.235], [3.736, 9.54, 6.466], [6.249, 0.325, 3.783], [7.874, 4.83, 1.834], [6.445, 5.883, 9.813], [8.437, 1.951, 3.362], [5.627, 7.63, 2.266], [5.876, 3.294, 3.611], [0.496, 3.11, 9.386], [5.72, 9.962, 0.913], [5.931, 7.227, 6.983], [1.631, 1.436, 1.816], [8.997, 10.306, 1.935], [1.325, 5.126, 5.341], [4.722, 8.798, 9.14], [8.595, 3.987, 4.827], [9.857, 9.164, 7.802], [2.679, 9.625, 0.777], [5.614, 3.252, 9.478], [10.112, 7.998, 2.036], [2.137, 8.539, 8.522], [9.674, 2.583, 1.084], [8.374, 3.69, 9.359], [9.366, 1.052, 7.297], [9.549, 10.561, 4.9], [9.66, 5.827, 3.344], [1.799, 0.377, 5.281], [6.727, 6.146, 4.397], [10.372, 4.372, 7.345], [3.64, 0.554, 9.197], [1.064, 5.981, 9.012], [3.738, 10.172, 3.276], [0.846, 8.529, 5.631], [0.976, 9.687, 3.087], [3.1, 2.658, 3.997], [5.506, 8.861, 4.678], [7.007, 4.678, 7.221], [5.42, 4.546, 1.084], [2.871, 6.856, 6.364], [3.859, 5.712, 8.386], [0.572, 3.673, 2.917], [2.397, 3.05, 7.071], [9.305, 6.461, 9.062], [6.996, 2.35, 6.192], [1.291, 0.583, 7.779]], "Sn": [[7.092, 4.073, 0.128], [8.058, 10.24, 8.283], [7.595, 6.737, 2.644], [2.439, 9.265, 4.595], [6.555, 4.301, 5.254], [3.084, 5.813, 4.709], [7.103, 7.993, 5.487], [4.063, 7.725, 7.623], [0.429, 2.446, 7.511], [0.17, 10.224, 6.411], [9.306, 3.759, 2.782], [8.724, 1.722, 5.366], [7.491, 6.503, 8.177], [0.239, 7.775, 8.821], [4.32, 5.026, 10.159]]}}, "run_times": ["melt and quench on the learned potential PET-MAD-S 1.6 (100 atoms): 6,092 s on 4 vCPUs (Intel Xeon).", "r²SCAN response to a field in our DFT code, 4 runs (97 to 100 atoms): 27 to 32 s each on one H100."]}